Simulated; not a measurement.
{"formula": "ScNb2Pt9", "space_group": "P4/mmm", "property": "plasma frequency and Fermi velocity", "method": {"name": "r²SCAN", "program": "The DFT code and BoltzTraP2 26.3.1", "known_error": "In our tests on 28 metals, its plasma frequencies missed the measured ones by 13% in the median and were mostly too high, most of all in the magnets Fe and FeSn, at 1.7 and 2.6 times the measured."}, "notes": ["BoltzTraP2 interpolated the bands from 126 irreducible k-points. The sums over the Fermi surface are at 300 K, without spin–orbit coupling. The plasma frequency is Drude's, unscreened. All electrons are taken to have one mean free path λ, which isn't calculated. Correlations that make electrons heavier are left out."], "values": {"plasma_frequency_eV": 2.55, "rms_fermi_velocity_1e5_m_per_s": 2.46, "resistivity_times_mean_free_path_1e-16_ohm_m2": 20.9, "lowest_plasma_frequency_eV": 1.6, "highest_plasma_frequency_eV": 2.92, "resistivity_times_mean_free_path_along_best_axis_1e-16_ohm_m2": 15.9, "resistivity_times_mean_free_path_along_worst_axis_1e-16_ohm_m2": 57.3}, "structure": {"cell": {"a": 3.966, "c": 11.996}, "sites": [["Sc", "1a", 0, 0, 0], ["Nb", "2g", 0, 0, 0.3301], ["Pt", "1c", 0.5, 0.5, 0], ["Pt", "2e", 0, 0.5, 0.5], ["Pt", "2h", 0.5, 0.5, 0.3359], ["Pt", "4i", 0, 0.5, 0.1708]], "relaxed_in": "r²SCAN", "starting_structure": "a calculated one from the Alexandria database"}, "ground_state": {"method": "r²SCAN", "program": "dft", "energy_above_hull_meV_per_atom": 56, "magnetic_order": "none"}, "notes_on_the_results": {"notes": ["The plasma frequency is 2.92 eV in the ab plane and 1.60 along c, with a root mean square of 2.55. On their own k-mesh, these sums have 0.65 states per eV and atom at the Fermi level.", "The resistivity times λ is 15.9 × 10⁻¹⁶ Ω m² in the ab plane and 57.3 along c, with a harmonic mean of 20.9."]}, "run_times": {"this_property": ["r²SCAN single point with band energies (12 atoms, 256 k-points, bands at 56 k-points): 34 s on 4 vCPUs (Intel Xeon).", "r²SCAN single point with band energies, 2 runs (12 atoms, 256 k-points): 16 s (bands at 126 k-points) and 36 s (bands at 320 k-points) on 16 vCPUs (Intel Xeon).", "BoltzTraP2, band interpolation and Boltzmann transport, 2 runs (12 atoms, 12 bands): 4 s (56 irreducible k-points) and 5 s (126 irreducible k-points) on 4 vCPUs (AMD EPYC).", "Together these used 17 vCPU-minutes."]}}